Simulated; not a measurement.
{"formula": "K2PbO3", "space_group": "P6_3/mcm", "property": "band gap under pressure", "method": {"name": "r²SCAN, from cells of slightly less and more volume with the shape and atoms relaxed, at 0 K", "program": "dft", "known_error": "In our tests of r²SCAN on nine mostly stiff crystals without moments, the gap's dE/d ln V was on average 1.0 eV from the measured one and its dE/dP 7 meV per GPa, though a soft crystal's error per GPa can be many times that."}, "notes": ["The slopes leave out spin–orbit coupling, which can change them.", "The remaining notes are on the crystal's structure and ground state.", "The measured crystal that matches it was made under high pressure, and may be only metastable at normal pressure.", "The gap in r²SCAN is typically 20 to 30% too narrow, by our tests."], "caution": "The crystal's structure or ground state is in some doubt; see the notes after the results.", "structure": {"cell": {"a": 6.014, "c": 12.405}, "sites": [["K", "2b", 0, 0, 0], ["K", "6g", 0.3113, 0, 0.25], ["Pb", "4d", "1/3", "2/3", 0], ["O", "12k", 0.3867, 0, 0.6001]], "relaxed_in": "r²SCAN", "starting_structure": "a measured one from the Crystallography Open Database"}, "values": {"gap_slope_with_pressure_meV_per_GPa": 62.5, "gap_slope_with_log_volume_eV": -4.24, "least_direct_gap_slope_with_log_volume_eV": -4.39, "hydrostatic_bulk_modulus_GPa": 67.9}, "ground_state": {"method": "r²SCAN", "program": "dft", "energy_above_hull_meV_per_atom": 0, "band_gap_eV": 1.69, "band_gap_with_spin_orbit_eV": 1.7, "magnetic_order": "none"}, "notes_on_the_results": {"notes": ["With 2% less and more volume (steps of 0.02 in ln V), and the shape and atoms relaxed, the pressure changes by +1.43 and −1.29 GPa, which is a bulk modulus of 67.9 GPa. Each 1% of volume changes a by 0.28% and c by 0.43%.", "The r²SCAN gap changes by +86 meV when squeezed and by −84 meV when stretched, so dE/d ln V is −4.24 eV and dE/dP is 62.5 meV per GPa.", "The least direct gap changes by +88 meV when squeezed and by −87 meV when stretched, so its dE/d ln V is −4.39 eV and its dE/dP is 64.6 meV per GPa.", "The remaining notes are on the crystal's structure and ground state.", "Learned potentials relaxed some other structures of this formula and put them higher, and DFT didn't calculate them, so one may still be lower."]}, "run_times": {"this_property": ["r²SCAN relaxation in a fixed cell, 5 runs (24 atoms, 108 k-points): from 7 s (1 step) to 16 s (4 steps) on 16 vCPUs (AMD EPYC), summing to 58 s.", "r²SCAN single point with band energies, 3 runs (24 atoms, 32 k-points, bands at 34 k-points): 10 to 15 s each on 16 vCPUs (AMD EPYC), summing to 37 s.", "Together these used 25 vCPU-minutes."]}}